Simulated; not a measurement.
{"formula": "NaIrAs", "space_group": "P4/nmm", "property": "Mössbauer parameters", "of": {"nucleus": "193Ir"}, "method": {"name": "r²SCAN", "program": "dft", "known_error": "These runs use's own PAW data, which differ from the ground state's."}, "notes": ["Spin–orbit coupling is left out, which can move the gradients at and beside Ir. In our tests it moved some heavy elements' by next to nothing, and Bi's in Bi₂Se₃ by over half."], "structure": {"origin_choice": 2, "cell": {"a": 4.053, "c": 6.973}, "sites": [["Na", "2c", 0.25, 0.25, 0.3439], ["Ir", "2a", 0.75, 0.25, 0], ["As", "2c", 0.25, 0.25, 0.7943]], "relaxed_in": "r²SCAN", "starting_structure": "a calculated one from the Alexandria database"}, "values": {"sites": {"Ir": {"isomer_shift_mm_per_s": -0.92, "quadrupole_splitting_mm_per_s": 0.78, "Vzz_1e21_V_per_m2": 5.03, "asymmetry": 0, "Vzz_axis": "along c"}}}, "ground_state": {"method": "r²SCAN", "program": "dft", "energy_above_hull_meV_per_atom": 20, "magnetic_order": "none"}, "notes_on_the_results": {"notes": ["The parameters are for atoms at rest. Velocities are for the γ ray of 73 keV. The splitting has the sign of eQVzz, for the ground level's tabulated quadrupole moment Q of +751 mb (Stone, IAEA, INDC(NDS)-0833, 2021).", "By Löwdin's projections in the DFT code, Ir's d orbitals hold 8.14 electrons, and dxy + dx²−y² − (dxz + dyz)/2 − dz² is −0.17, with z along the axis of Vzz. These counts move charge from anions to cations, so they compare only between sites with like neighbours, and to about 0.03 electron. A positive imbalance makes Vzz more positive, but uneven p orbitals, which aren't counted, often outweigh it.", "The isomer shift is against Ir metal, from the density at the nucleus by a straight line that is fitted to the measured shifts of 7 sites. So few sites make the known error itself unsure, and five of them are complex ions, which we calculated in salts of our own choice."]}, "run_times": {"this_property": ["r²SCAN single point with electric field gradients (6 atoms, 3,468 k-points): 1.9 min on 4 vCPUs (Intel Xeon).", "r²SCAN single point with electric field gradients on a coarser k-mesh as a check (6 atoms, 1,536 k-points): 24 s on 4 vCPUs (Intel Xeon).", "r²SCAN single point (6 atoms, 720 k-points): 21 s on 4 vCPUs (Intel Xeon).", "Together these used 11 vCPU-minutes."]}}